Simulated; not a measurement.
{"formula": "Nb2WRh9", "space_group": "P4/mmm", "property": "electric field gradients and quadrupole couplings", "method": {"name": "r²SCAN", "program": "dft", "known_error": "In our tests on 74 crystals, 83 quadrupole couplings of various elements lay typically 10% from the measured ones, and within 25% four times in five, though small ones can be far off."}, "notes": ["The gradients are for atoms at rest. Vzz is the tensor's principal value of largest size. A coupling is the size of eQVzz/h, for the isotope's tabulated quadrupole moment Q (Stone, IAEA, INDC(NDS)-0833, 2021). A site's number counts its element's sites in the structure's order.", "Spin–orbit coupling is left out, which can move the gradients at and beside W. In our tests it moved some heavy elements' by next to nothing, and Bi's in Bi₂Se₃ by over half.", "We haven't compared a gradient at W with measurement, so the known error doesn't cover it."], "caution": "Some of these results are doubtful; see the notes after them.", "structure": {"cell": {"a": 3.855, "c": 11.572}, "sites": [["Nb", "2g", 0, 0, 0.3345], ["W", "1a", 0, 0, 0], ["Rh", "1c", 0.5, 0.5, 0], ["Rh", "2e", 0, 0.5, 0.5], ["Rh", "2h", 0.5, 0.5, 0.3315], ["Rh", "4i", 0, 0.5, 0.1622]], "relaxed_in": "r²SCAN", "starting_structure": "a calculated one from the Alexandria database"}, "values": {"sites": {"Nb": {"Vzz_1e21_V_per_m2": 0.29, "asymmetry": 0.0, "Vzz_axis": "along c", "isotope": "93Nb", "quadrupole_coupling_size_MHz": 2.27, "highest_NQR_line_MHz": 0.379}, "W": {"Vzz_1e21_V_per_m2": -1.25, "asymmetry": 0.0}, "Rh1": {"Vzz_1e21_V_per_m2": -2.63, "asymmetry": 0.0}, "Rh2": {"Vzz_1e21_V_per_m2": -3.23, "asymmetry": 0.07}, "Rh3": {"Vzz_1e21_V_per_m2": -3.13, "asymmetry": 0.0}, "Rh4": {"Vzz_1e21_V_per_m2": -2.62, "asymmetry": 0.03}}}, "ground_state": {"method": "r²SCAN", "program": "dft", "energy_above_hull_meV_per_atom": 13, "magnetic_order": "none"}, "notes_on_the_results": {"notes": ["By Löwdin's projections, Nb's d orbitals hold 4.10 electrons, and dxy + dx²−y² − (dxz + dyz)/2 − dz² is 0.00, with z along the axis of Vzz. These counts move charge from anions to cations, so they compare only between sites with like neighbours, and to about 0.03 electron. A positive imbalance makes Vzz more positive, but uneven p orbitals, which aren't counted, often outweigh it.", "At W, Rh1, Rh2, Rh3 and Rh4, a coarser mesh of k-points may change the gradient by up to a quarter, or by 0.04 × 10²¹ V/m² where it is small."]}, "run_times": {"this_property": ["r²SCAN single point with electric field gradients (12 atoms, 1,152 k-points): 21 s on 16 vCPUs (Intel Xeon).", "r²SCAN single point with electric field gradients (12 atoms, 486 k-points): 32 s on 4 vCPUs (Intel Xeon).", "r²SCAN single point (12 atoms, 486 k-points): 39 s on 4 vCPUs (Intel Xeon).", "Together these used 10 vCPU-minutes."]}}